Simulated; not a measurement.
{"formula": "Ba3P2", "space_group": "Ia-3", "property": "surface energy and band edges", "of": {"face": "(1 1 1)", "termination": "3 Ba, with 3 Ba at 0.39 Å and 3 Ba at 0.64 Å beneath it as cut"}, "method": {"name": "r²SCAN+rVV10 on a slab, with HSE06 for the band edges that are marked so", "program": "dft", "known_error": "In our tests on ten faces, ionisation energies were on average 0.4 eV off in HSE06 and 0.8 in r²SCAN, and up to 1.1 and 1.7 too low (MgO), and seven faces' affinities 0.3 and 0.4 eV off on average, and up to 0.9 and 1.2; the surface energy is untested."}, "notes": ["The band edges are the crystal's own, and leave out the face's states in the gap.", "The cut breaks 6.2 Ba–P (3.22 to 3.23 Å) bonds per nm², for the two new faces together.", "The slab is bare and stoichiometric. A learned potential (PET-OMat) chose its cut and starting positions, from which r²SCAN+rVV10 relaxed it, with its middle held. A reconstruction may have been missed.", "The remaining notes are on the crystal's structure and ground state.", "The gap in r²SCAN+rVV10 is typically 20 to 30% too narrow, by our tests."], "caution": "The crystal's structure or ground state is in some doubt; see the notes after the results.", "structure": {"cell": {"a": 14.978}, "sites": [["Ba", "48e", 0.0951, 0.1402, 0.6324], ["P", "8a", 0, 0, 0], ["P", "24d", 0.2913, 0, 0.25]], "relaxed_in": "r²SCAN+rVV10", "starting_structure": "a guess, made by putting other elements into another crystal's structure, and relaxing or resizing it with learned potentials", "slab": {"atoms": 200, "thickness_A": 21.6, "surface_cell": {"a": 21.18, "b": 21.18, "gamma": 60.0}}}, "values": {"surface_energy_J_per_m2": 0.47, "ionisation_energy_eV": 2.49, "electron_affinity_eV": 1.29, "ionisation_energy_hse06_eV": 2.68, "electron_affinity_hse06_eV": 1.05, "gap_at_face_eV": 0.92, "empty_surface_states_below_conduction_bottom_eV": 0.28, "tensile_surface_stress_averaged_over_directions_N_per_m": 0.5, "outer_atoms_move_out_from_slab_middle_A": {"Ba": -0.09}}, "ground_state": {"method": "r²SCAN+rVV10", "program": "dft", "energy_above_hull_meV_per_atom": 65, "magnetic_order": "none"}, "notes_on_the_results": {"notes": ["The remaining notes are on the crystal's structure and ground state.", "The crystal lies 65 meV per atom above another structure of this formula, one from the Materials Project in space group I-42d."]}, "run_times": {"this_property": ["The learned potential PET-OMat, first guess at the structure, which DFT may not use (40 atoms): 10 s on 4 vCPUs (AMD EPYC).", "The learned potential PET-OMat, screening and relaxations of candidate slabs, 5 runs: from 9 s (at most 128 atoms) to 4.9 min (at most 128 atoms, 7 faces) on 16 vCPUs, summing to 12 min.", "r²SCAN+rVV10 relaxation in a fixed cell, 6 runs (cell with vacuum): from 76 s (80 atoms, 4 k-points, 5 steps) to 23 min (160 atoms, 1 k-point, 14 steps) on 16 vCPUs, summing to 37 min.", "r²SCAN+rVV10 relaxation in a fixed cell, 2 runs (cell with vacuum): 12 min (240 atoms, 2 k-points, 5 steps) and 15 min (160 atoms, 4 k-points, 6 steps) on 32 vCPUs (Intel Xeon).", "r²SCAN+rVV10 single point, 13 runs: from 19 s (40 atoms, 12 k-points) to 5.5 min (40 atoms, 189 k-points) on 16 vCPUs, summing to 23 min.", "r²SCAN+rVV10 single point, 6 runs (cell with vacuum): from 3.3 min (240 atoms, 1 k-point) to 39 min (240 atoms, 9 k-points) on 32 vCPUs (Intel Xeon), summing to 75 min.", "r²SCAN+rVV10 single point (40 atoms, 8 k-points): 67 s on 4 vCPUs (Intel Xeon).", "r²SCAN+rVV10 single point with band energies, 4 runs: from 7 s (40 atoms, 2×2×2 k-mesh, bands at 1 k-point) to 8.7 min (80 atoms, 9 k-points, bands at 14 k-points, cell with vacuum) on 16 vCPUs, summing to 17 min.", "r²SCAN+rVV10 single point with band energies (240 atoms, 4 k-points, bands at 8 k-points, cell with vacuum): 33 min on 32 vCPUs (Intel Xeon).", "HSE06 single point (40 atoms, 2×2×2 k-mesh): 34 s on 32 vCPUs (Intel Xeon).", "HSE06 single point, 3 runs (cell with vacuum): from 2.9 min (40 atoms, 4 k-points) to 6.7 min (120 atoms, 1 k-point) on 16 vCPUs, summing to 15 min.", "Together these used 100 vCPU-hours.", "These runs were for 4 cuts of its faces together."]}}